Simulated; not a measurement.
{"formula": "Ba2LaAl2Sb4", "space_group": "C2/m", "property": "plasma frequency and Fermi velocity", "method": {"name": "r²SCAN+rVV10", "program": "The DFT code and BoltzTraP2 26.3.1", "known_error": "In our tests on 28 metals, its plasma frequencies missed the measured ones by 13% in the median and were mostly too high, most of all in the magnets Fe and FeSn, at 1.7 and 2.6 times the measured."}, "notes": ["BoltzTraP2 interpolated the bands from 531 irreducible k-points. The sums over the Fermi surface are at 300 K, without spin–orbit coupling. The plasma frequency is Drude's, unscreened. All electrons are taken to have one mean free path λ, which isn't calculated. Correlations that make electrons heavier are left out."], "values": {"plasma_frequency_eV": 2.38, "rms_fermi_velocity_1e5_m_per_s": 3.95, "resistivity_times_mean_free_path_1e-16_ohm_m2": 42.2, "lowest_plasma_frequency_eV": 1.29, "highest_plasma_frequency_eV": 3.51, "resistivity_times_mean_free_path_along_best_axis_1e-16_ohm_m2": 24.3, "resistivity_times_mean_free_path_along_worst_axis_1e-16_ohm_m2": 85.4}, "structure": {"cell": {"a": 16.675, "b": 4.649, "c": 8.131, "beta": 109.74}, "sites": [["Ba", "4i", 0.1294, 0, 0.5608], ["La", "2a", 0, 0, 0], ["Al", "4i", 0.3257, 0, 0.0091], ["Sb", "4i", 0.2101, 0, 0.1887], ["Sb", "4i", 0.4791, 0, 0.2599]], "relaxed_in": "r²SCAN+rVV10", "starting_structure": "a calculated one from the Alexandria database"}, "ground_state": {"method": "r²SCAN+rVV10", "program": "dft", "energy_above_hull_meV_per_atom": 62, "magnetic_order": "none"}, "notes_on_the_results": {"notes": ["The plasma frequency is 3.51 eV along b, 1.72 at 15° from the normal to the bc plane and 1.29 at 15° from c, with a root mean square of 2.38. On their own k-mesh, these sums have 0.46 states per eV and atom at the Fermi level.", "The resistivity times λ is 24.3 × 10⁻¹⁶ Ω m² along b, 54.8 at 14° from the normal to the bc plane and 85.4 at 14° from c, with a harmonic mean of 42.2."]}, "run_times": {"this_property": ["r²SCAN+rVV10 single point with band energies, 5 runs (9 atoms, 160 k-points): from 11 s (bands at 214 k-points) to 22 s (bands at 531 k-points) on 16 vCPUs (AMD EPYC), summing to 85 s.", "BoltzTraP2, band interpolation and Boltzmann transport, 3 runs (9 atoms, 4 bands): from 3 s (531 irreducible k-points) to 4 s (214 irreducible k-points) on 4 vCPUs (AMD EPYC), summing to 11 s.", "Together these used 23 vCPU-minutes."]}}